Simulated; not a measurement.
{"guest": "Cu", "face": "Co(0001)", "about": "Cu in place of Co, from the face inwards. That bears on whether it gathers at the face of a growing film of Co, or is buried in it.", "method": "Plane-wave PAW DFT in VASP 6.6.1, with its usual datasets at 450 eV. rev-vdW-DF2 made the structures, from the proposals of the learned potential PET-MAD. RPBE, BEEF-vdW and r²SCAN+rVV10 are single points on those, with all lengths scaled to each one's own lattice. The face is an ideal one, in a small cell with no other defect, and energies are electronic unless they say otherwise. The slab is Co54, 10.0 Å thick with its lowest 18 atoms held, in a cell of 0.48 nm² by 23.5 Å. Its k-mesh is 3×3 for structures and 5×5 for energies, which are extrapolated from a Gaussian smearing of 0.2 eV, and have a dipole correction. The slab is a ferromagnet in every run, and rev-vdW-DF2's nonlocal term has its form for spin. Against rev-vdW-DF2's, lengths are +1.7% in RPBE, +1.2% in BEEF-vdW, -0.2% in r²SCAN+rVV10. The guest is counted from solid Cu, and the atom that it replaces from ferromagnetic solid Co.", "search": "One Co atom was replaced in each of 3 of its planes. At each site, PET-MAD relaxed 32 starts up to 1.5 Å off the site, and DFT the lowest one or two that stayed within 2.4 Å of it and left the other atoms on theirs. Any structure in which whole planes of the film had slid was set aside, even if lower, since these values are for the unfaulted film. The guest may be lower between the atoms, on top of the face, or where a neighbour has filled the site, none of which is sought here, and nor is any barrier.", "known_errors": ["Our check against measurements, mostly quoted ones, had only lone atoms in pure metals, with no halogen and only two on a lattice site. It added the interstitials' zero-point energies. For the deepest H's energy against the enthalpy of solution in the bulk, in 14 cases (H), rev-vdW-DF2 was off by a mean 0.11 eV (24% of their mean size), and by 21% in the changes between them, which met our mark. The first figure is 42% in RPBE, 52% in BEEF-vdW and 23% in r²SCAN+rVV10. For the face's state against the deepest, beside the enthalpy of segregation, in 15 cases (C, S, Si and H), rev-vdW-DF2 was off by a mean 0.29 eV (23% of their mean size), and by 56% in the changes between them, which missed our mark. The first figure is 25% in RPBE, 25% in BEEF-vdW and 30% in r²SCAN+rVV10. Those on a lattice site were off by 0.70 eV (50%) and 0.75 eV (79%), against measurements that we had marked beforehand as weak.", "In random samples, the differences between a case's states and tops moved by a mean 0.01 eV (1% of their mean size) and at most 0.10 eV, in 174 cases, with two more k-points each way in rev-vdW-DF2. Lone atoms' formation energies then moved by a mean 0.01 eV (1% of their mean size) and at most 0.14 eV, in 171 cases. The Bader charges' grid wasn't tested.", "Our DFT code, a second code with its own datasets, differed on the energies between states and tops by a mean 0.02 eV (1% of their mean size) and at most 0.14 eV, in 122 cases, and in r²SCAN+rVV10 by a mean 0.02 eV (1% of their mean size) and at most 0.15 eV, in 122 cases. It didn't repeat the formation energies.", "On lattice sites, a larger slab moved those differences in rev-vdW-DF2 by a mean 0.11 eV (13% of their mean size) and at most 0.53 eV, in 18 cases, and the formation energies by a mean 0.09 eV (5% of their mean size) and at most 0.59 eV, in 20 cases.", "Between the atoms, a larger slab moved those differences in rev-vdW-DF2 by a mean 0.08 eV (4% of their mean size) and at most 0.37 eV, in 9 cases, and the formation energies by a mean 0.05 eV (4% of their mean size) and at most 0.20 eV, in 9 cases.", "With three times the starts, on the same potential, 1 of 119 states and 1 of 15 tops were new or over 0.05 eV lower."], "sites": [{"site_under_the_outermost_atoms_Å": 0.0, "the_guest_lies": "in the site", "formation_energy_eV": {"rev-vdW-DF2": 0.08, "RPBE": 0.11, "BEEF-vdW": 0.09, "r²SCAN+rVV10": 0.16, "range": "0.08 eV, 73% of their mean size", "signs": "agree"}, "energy_over_that_at_4.0_Å_eV": {"rev-vdW-DF2": -0.36, "RPBE": -0.34, "BEEF-vdW": -0.38, "r²SCAN+rVV10": -0.32, "range": "0.06 eV, 17% of their mean size", "signs": "agree"}, "in_rev-vdW-DF2": {"move_off_the_site_Å": 0.18, "height_over_the_clean_face's_outermost_atoms_Å": 0.18, "nearest_neighbours_Å": {"Co": [2.49, 2.49, 2.49, 2.49, 2.49, 2.49, 2.55, 2.55, 2.55]}, "bader_charge_e": -0.11, "largest_move_of_a_film_atom_Å": 0.03, "change_of_the_cell's_moment_μB": -1.8, "it_and_its_neighbours_Å": "Cu 0.00 0.00 0.18; Co -2.48 0.00 -0.01; Co -1.24 2.15 -0.01; Co 1.25 2.15 -0.01; Co -1.24 -2.15 -0.01; Co 2.49 0.00 -0.01; Co 1.24 -2.15 -0.01; Co -1.23 0.71 -1.95; Co 0.00 -1.42 -1.95; Co 1.23 0.71 -1.95"}}, {"site_under_the_outermost_atoms_Å": 1.9, "the_guest_lies": "in the site", "formation_energy_eV": {"rev-vdW-DF2": 0.52, "RPBE": 0.55, "BEEF-vdW": 0.57, "r²SCAN+rVV10": 0.58, "range": "0.06 eV, 11% of their mean size", "signs": "agree"}, "energy_over_that_at_4.0_Å_eV": {"rev-vdW-DF2": 0.08, "RPBE": 0.1, "BEEF-vdW": 0.1, "r²SCAN+rVV10": 0.1, "range": "0.02 eV, of values near zero", "signs": "agree"}, "in_rev-vdW-DF2": {"move_off_the_site_Å": 0.03, "height_over_the_clean_face's_outermost_atoms_Å": -1.97, "nearest_neighbours_Å": {"Co": [2.46, 2.46, 2.46, 2.47, 2.47, 2.47, 2.49, 2.49, 2.49, 2.49, 2.49, 2.49]}, "bader_charge_e": -0.07, "largest_move_of_a_film_atom_Å": 0.03, "change_of_the_cell's_moment_μB": -1.7, "it_and_its_neighbours_Å": "Cu 0.00 0.00 -1.97; Co -1.25 -0.72 0.03; Co 1.25 -0.72 0.03; Co 0.00 1.44 0.03; Co -1.24 -0.72 -3.98; Co 1.24 -0.72 -3.98; Co 0.00 1.44 -3.98; Co 1.25 -2.15 -1.94; Co -1.25 -2.15 -1.94; Co -2.49 -0.01 -1.94; Co 2.49 -0.01 -1.94; Co -1.24 2.16 -1.94; Co 1.24 2.16 -1.94"}}, {"site_under_the_outermost_atoms_Å": 4.0, "the_guest_lies": "in the site", "formation_energy_eV": {"rev-vdW-DF2": 0.44, "RPBE": 0.45, "BEEF-vdW": 0.47, "r²SCAN+rVV10": 0.49, "range": "0.05 eV, 11% of their mean size", "signs": "agree"}, "in_rev-vdW-DF2": {"move_off_the_site_Å": 0.02, "height_over_the_clean_face's_outermost_atoms_Å": -3.94, "nearest_neighbours_Å": {"Co": [2.48, 2.48, 2.48, 2.48, 2.48, 2.48, 2.49, 2.49, 2.49, 2.49, 2.49, 2.49]}, "bader_charge_e": -0.08, "largest_move_of_a_film_atom_Å": 0.03, "change_of_the_cell's_moment_μB": -1.7, "it_and_its_neighbours_Å": "Cu 0.00 0.00 -3.94; Co -1.24 0.72 -5.96; Co 0.00 -1.44 -5.96; Co 1.24 0.72 -5.96; Co -1.25 0.72 -1.92; Co 1.25 0.72 -1.92; Co 0.00 -1.44 -1.92; Co -1.25 2.15 -3.96; Co -2.49 0.01 -3.96; Co -1.24 -2.16 -3.96; Co 1.25 2.15 -3.96; Co 1.24 -2.16 -3.96; Co 2.49 0.01 -3.96"}}], "run_times": ["rev-vdW-DF2 single points on a crystal at several volumes in VASP, 2 runs (1 to 2 atoms): 406 to 432 s each on 16 vCPUs (AMD EPYC).", "RPBE single points on a crystal at several volumes in VASP, 2 runs (1 to 2 atoms): 24 to 76 s each on 16 vCPUs (AMD EPYC).", "BEEF-vdW single points on a crystal at several volumes in VASP, 2 runs (1 to 2 atoms): 333 to 399 s each on 16 vCPUs (AMD EPYC).", "r²SCAN+rVV10 single points on a crystal at several volumes in VASP, 2 runs (1 to 2 atoms): 81 to 214 s each on 16 vCPUs (AMD EPYC).", "a search with the learned potential PET-MAD, 5 runs (54 atoms): 43 to 72 s each on 16 vCPUs (AMD EPYC).", "rev-vdW-DF2 relaxation of a slab in VASP, with the learned potential PET-MAD choosing the steps, 5 runs (54 atoms): 1,982 to 2,929 s each on 16 vCPUs (AMD EPYC, Intel Xeon).", "rev-vdW-DF2 single point on a slab in VASP, with Bader's charges by critic2, 4 runs (54 atoms): 1,466 to 2,794 s each on 16 vCPUs (AMD EPYC).", "RPBE, BEEF-vdW and r²SCAN+rVV10 single points on a slab in VASP, 4 runs (54 atoms): 5,551 to 8,243 s each on 16 vCPUs (AMD EPYC, Intel Xeon)."]}